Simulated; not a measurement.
{"formula": "NaTlZrF6", "space_group": "P-31c", "property": "orbital make-up of the electronic states", "method": {"name": "r²SCAN, with Löwdin's projections of the states", "program": "our DFT code", "known_error": "In our tests on 61 crystals, our DFT code and VASP agreed within 0.05 eV on a centre and 1 point on a share nine times in ten, but another choice of orbitals often changes a share by 10 to 60% of itself, and typically moves a centre by 0.1 eV, or by 0.3 for an early metal's d and 0.7 for a metal's p."}, "notes": ["Our DFT code projects the states on free atoms' orbitals, made orthogonal by Löwdin's method, and our own script averages over energy, so counts and shares are approximate.", "A shell's centre is the mean energy of the middle 80% of its filled states, over all its element's atoms, and its marks are the means around their 10% and 90% points. Its count includes its share of the bonds, so a formally empty shell has one too.", "What a shell has below the lowest energy that is counted, as in the 2s bands of N, O and F, is left out, so its count can be short.", "Energies are from the valence-band top, and states are counted down to −12 eV, or −17 for Tl 6s. A shell may have gaps between its marks, so its centre is a mean and needn't be a level. Weight in a distant band can pull a mark far out, and the centre too.", "The shares of the highest filled and the lowest empty state are means over any states that are degenerate with them. Those within 0.3 eV can differ, since a flatter band nearby can outweigh that state.", "The rest of the states lies in shells that aren't named, such as most elements' outer s, or in no orbital, as between the atoms. Most metals' empty p shells aren't projected on, so their neighbours' counts and shares take in part of that weight.", "These states are calculated without spin–orbit coupling, which would split Tl 6p.", "The remaining notes are on the crystal's structure and ground state.", "The gap of a halide in r²SCAN is typically 25 to 35% too narrow, by our tests.", "With spin–orbit coupling a gap in r²SCAN is usually too narrow, so it needn't be nearer the real one than the gap without."], "values": {"filled_shells": {"Tl 6s": {"electrons_per_atom": 1.9, "centre_eV": -1.25, "lower_mark_eV": -4.1, "upper_mark_eV": -0.2}, "Tl 6p": {"electrons_per_atom": 0.3, "centre_eV": -2.96, "lower_mark_eV": -3.9, "upper_mark_eV": -2.1}, "Zr 4d": {"electrons_per_atom": 1.5, "centre_eV": -3.64, "lower_mark_eV": -4.1, "upper_mark_eV": -3.0}, "F 2p": {"electrons_per_atom": 5.6, "centre_eV": -2.59, "lower_mark_eV": -3.8, "upper_mark_eV": -1.9}}, "shares_within_0.3_eV_of_the_valence_band_top_percent": {"Tl 6s": 61, "F 2p": 35, "Zr 4d": 1, "the rest": 2}, "shares_within_0.3_eV_of_the_conduction_band_bottom_percent": {"Zr 4d": 75, "F 2p": 13, "Tl 6p": 8, "the rest": 4}, "shares_of_the_highest_filled_state_percent": {"Tl 6s": 56, "F 2p": 43, "the rest": 1}, "shares_of_the_lowest_empty_state_percent": {"Tl 6p": 57, "Zr 4d": 11, "F 2p": 1, "the rest": 30}}, "structure": {"cell": {"a": 5.864, "c": 11.368}, "sites": [["Na", "2c", "1/3", "2/3", 0.25], ["Tl", "2b", 0, 0, 0], ["Zr", "2d", "2/3", "1/3", 0.25], ["F", "12i", 0.0348, 0.3966, 0.6507]], "relaxed_in": "r²SCAN", "starting_structure": "a calculated one from the Alexandria database"}, "ground_state": {"method": "r²SCAN", "program": "our DFT code", "energy_above_hull_meV_per_atom": 42, "magnetic_order": "none"}, "run_times": {"this_property": ["Our DFT code, r²SCAN single point with density of states (18 atoms, 75 k-points, 605-point k-mesh for the density of states): 24 s on 16 vCPUs (Intel Xeon)."]}}